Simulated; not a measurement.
{"formula": "Na3YCl6", "space_group": "P2_1/c", "property": "effective masses", "method": {"name": "r²SCAN+rVV10 without spin–orbit coupling or phonons, as the bare bands' conductivity masses, averaged over each edge's carriers at 300 K", "program": "The DFT code and BoltzTraP2 26.3.1"}, "notes": ["A carrier's mass is the harmonic mean over directions.", "The distance to the next band is the least at one k-point, among the states within 0.1 eV of the edge.", "Coordinates of k are in the reciprocal axes of the conventional cell.", "The remaining notes are on the crystal's structure and ground state.", "The gap of a halide in r²SCAN+rVV10 is typically 25 to 35% too narrow, by our tests."], "caution": "Some of these results are doubtful; see the notes after them.", "values": {"electron_mass_mₑ": 8.5, "electron_masses_by_direction_mₑ": {"at 17° from a": 5.1, "at 17° from the normal to the ab plane": 11, "along b": 15}, "electron_density_of_states_mass_mₑ": 14, "effective_density_of_conduction_states_at_300_K_per_cm3": 1.2e+21, "conduction_bottom_at": "zone-boundary point k = (0.5, 0, 0)", "distance_to_the_next_conduction_band_eV": 0.0, "hole_mass_mₑ": 4.1, "hole_masses_by_direction_mₑ": {"at 4° from the normal to the ab plane": 2.0, "at 4° from a": 8.3, "along b": 11}, "hole_density_of_states_mass_mₑ": 4.8, "effective_density_of_valence_states_at_300_K_per_cm3": 2.7e+20, "valence_top_at": "Γ", "distance_to_the_next_valence_band_eV": 0.0}, "structure": {"cell": {"a": 6.705, "b": 7.228, "c": 11.946, "beta": 122.89}, "sites": [["Na", "2a", 0, 0, 0], ["Na", "4e", 0.2081, 0.0877, 0.7419], ["Y", "2d", 0.5, 0, 0.5], ["Cl", "4e", 0.1112, 0.1802, 0.4311], ["Cl", "4e", 0.2514, 0.6915, 0.4204], ["Cl", "4e", 0.4051, 0.063, 0.2575]], "relaxed_in": "r²SCAN+rVV10", "starting_structure": "a measured one from the Crystallography Open Database"}, "ground_state": {"method": "r²SCAN+rVV10", "program": "dft", "energy_above_hull_meV_per_atom": 5, "magnetic_order": "none"}, "notes_on_the_results": {"notes": ["The conduction band comes within 0.02 eV of its bottom at Γ too."], "on_the_method": {"known_error": "We have no test on bands as narrow as its electrons' and holes', whose masses depend strongly on the functional, and whose real carriers often hop as small polarons."}}, "run_times": {"this_property": ["r²SCAN+rVV10 single point with band energies, 5 runs (20 atoms, 24 k-points): from 10 s (bands at 35 k-points) to 54 s (bands at 320 k-points) on 16 vCPUs, summing to 2.2 min.", "BoltzTraP2, band interpolation and Boltzmann transport (20 atoms, 19 bands, 486 irreducible k-points): 8 s on 4 vCPUs (AMD EPYC).", "Together these used 35 vCPU-minutes."]}}